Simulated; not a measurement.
{"formula": "Na3LaU2Se6", "space_group": "C2/m", "property": "magnetic ground state among collinear orders", "method": {"name": "r²SCAN+rVV10", "program": "dft", "known_error": "On compounds of Ce, Yb and the actinides in our tests, it told rightly whether a magnet has a net moment or is an antiferromagnet in 29 of 41, and gave moments to 30 of 43 that have no magnetic order. Its competing phases and elements may have used any of our builds. Put on one zero, their energies agreed within 0.13 meV per atom in nine of ten, but about one magnetic run in fifty ended in another state."}, "notes": ["The moments are spins alone, and a site's is that within a sphere whose radius is about 0.4 of its atom's shortest bond.", "The values with spin–orbit coupling rest on a further run, with no atom moved and the spins started along c. All the others leave it out. A small change in an actinide's spin doesn't show that the coupling matters little.", "A partly filled 5f shell has several states in r²SCAN, and a calculation can end in one that is up to 0.1 eV per atom above the lowest, with another gap and another ranking of the magnetic orders.", "The moments on uranium are the spins alone, without the orbital moment, which opposes the spin and is usually as large or larger. The real moments on uranium, and their order, may be quite different, or they may vanish.", "r²SCAN puts the filled 5f levels of uranium too high and the empty ones too low, so the real gap may be much wider than r²SCAN's.", "With spin–orbit coupling a gap in r²SCAN+rVV10 is usually too narrow, so it needn't be nearer the real one than the gap without."], "caution": "Some of these results are doubtful; see the notes after them.", "values": {"magnetic_order": "ferromagnetic", "kind_of_order_is_decided_in_this_method": false, "net_moment_μB_per_formula_unit": 6.0, "magnetisation_T": 0.22, "site_moments_μB": {"La": 0.06, "U": 2.65}, "with_spin_orbit": {"sizes_of_spin_moments_μB": {"U": 2.51}, "net_spin_moment_μB_per_formula_unit": 5.78}, "without_it_on_the_same_k_points": {"sizes_of_spin_moments_μB": {"U": 2.65}, "net_spin_moment_μB_per_formula_unit": 6.0}, "list_of_orders_from_another_structure_or_filling": [{"order": "spins opposed in 1/3 of the U–U pairs at 4.28 Å and 3/4 at 7.28 Å", "energy_meV_per_magnetic_atom": -12.7}, {"order": "spins opposed in 1/3 of the U–U pairs at 4.28 Å and 1/4 at 7.28 Å", "energy_meV_per_magnetic_atom": -12.6}, {"order": "spins opposed in 2/3 of the U–U pairs at 4.28 Å and 1/4 at 7.28 Å", "energy_meV_per_magnetic_atom": -3.8}, {"order": "spins opposed in 2/3 of the U–U pairs at 4.28 Å and 3/4 at 7.28 Å", "energy_meV_per_magnetic_atom": -3.4}, {"order": "parallel spins", "energy_meV_per_magnetic_atom": 0}, {"order": "spins opposed in all of the U–U pairs at 4.28 Å and half at 7.28 Å", "energy_meV_per_magnetic_atom": 25}]}, "structure": {"cell": {"a": 7.389, "b": 12.799, "c": 7.302, "beta": 109.72}, "sites": [["Na", "2a", 0, 0, 0], ["Na", "4g", 0, 0.3343, 0], ["La", "2d", 0, 0.5, 0.5], ["U", "4h", 0, 0.1668, 0.5], ["Se", "4i", 0.2414, 0, 0.7416], ["Se", "8j", 0.2501, 0.1696, 0.2592]], "relaxed_in": "r²SCAN+rVV10", "starting_structure": "a calculated one from the Alexandria database"}, "ground_state": {"method": "r²SCAN+rVV10", "program": "dft", "energy_above_hull_meV_per_atom": 1}, "notes_on_the_results": {"notes": ["By their coarse meshes of k-points, the list's energies can be several meV off.", "The runs in the list of orders had another structure, spin state or filling of the orbitals than the ground state, so their energies don't measure the coupling of its spins.", "The magnetic order is undecided, since an order that lay near or below parallel spins in rougher runs has no final run on this structure. The values are for the lowest that has one.", "This is the lowest state found from 13 collinear starts. The list's distances and energies, per U, are from rougher runs with fewer k-points, on the structure to which parallel spins first relaxed. With the two compared states relaxed and with the full k-points, the best other state lies 10.4 meV per U higher. The list leaves out further states, from +0.3 up.", "Parallel spins gain 22 meV per U by a distortion that changes the crystal's symmetry, to which an opposed order led. Much of that gain may come from another filling of the f orbitals, and not from the atoms' moves.", "Another order, which lay 3.8 meV per U below parallel spins in the rougher runs, has no final run on this state's structure. So their lead may be smaller."]}}